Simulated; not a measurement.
{"formula": "BaSrCu2Sb2", "space_group": "P-3m1", "property": "electric field gradients and quadrupole couplings", "method": {"name": "r²SCAN+rVV10", "program": "dft", "known_error": "In our tests on 74 crystals, 83 quadrupole couplings of various elements lay typically 10% from the measured ones, and within 25% four times in five, though small ones can be far off."}, "notes": ["The gradients are for atoms at rest. Vzz is the tensor's principal value of largest size. A coupling is the size of eQVzz/h, for the isotope's tabulated quadrupole moment Q (Stone, IAEA, INDC(NDS)-0833, 2021).", "Spin–orbit coupling is left out, which can move the gradients at and beside Sb. In our tests it moved some heavy elements' by next to nothing, and Bi's in Bi₂Se₃ by over half."], "caution": "Some of these results are doubtful; see the notes after them.", "values": {"sites": {"Ba": {"Vzz_1e21_V_per_m2": -4.24, "asymmetry": 0.0, "isotope": "137Ba", "quadrupole_coupling_size_MHz": 24.2, "highest_NQR_line_MHz": 12.1}, "Sr": {"Vzz_1e21_V_per_m2": -0.89, "asymmetry": 0.0, "isotope": "87Sr", "quadrupole_coupling_size_MHz": 6.59, "highest_NQR_line_MHz": 1.1}, "Cu": {"Vzz_1e21_V_per_m2": 8.63, "asymmetry": 0.0, "Vzz_axis": "along c", "isotope": "63Cu", "quadrupole_coupling_size_MHz": 45.9, "highest_NQR_line_MHz": 22.9}, "Sb": {"Vzz_1e21_V_per_m2": -7.8, "asymmetry": 0.0, "isotope": "121Sb", "quadrupole_coupling_size_MHz": 102, "highest_NQR_line_MHz": 30.7}}}, "structure": {"cell": {"a": 4.533, "c": 9.151}, "sites": [["Ba", "1a", 0, 0, 0], ["Sr", "1b", 0, 0, 0.5], ["Cu", "2d", "1/3", "2/3", 0.265], ["Sb", "2d", "1/3", "2/3", 0.7391]], "relaxed_in": "r²SCAN+rVV10", "starting_structure": "a calculated one from the Open Quantum Materials Database"}, "ground_state": {"method": "r²SCAN+rVV10", "program": "dft", "energy_above_hull_meV_per_atom": 0, "magnetic_order": "none"}, "notes_on_the_results": {"notes": ["By Löwdin's projections, Cu's d orbitals hold 9.80 electrons, and dxy + dx²−y² − (dxz + dyz)/2 − dz² is −0.03, with z along the axis of Vzz. These counts move charge from anions to cations, so they compare only between sites with like neighbours, and to about 0.03 electron. A positive imbalance makes Vzz more positive, but uneven p orbitals, which aren't counted, often outweigh it.", "At Ba, Sr and Sb, a coarser mesh of k-points may change the gradient by up to a quarter, or by 0.04 × 10²¹ V/m² where it is small.", "The remaining notes are on the crystal's structure and ground state.", "The ground state's bands, in r²SCAN+rVV10, touch or overlap only slightly, and that functional can close a real gap."]}, "run_times": {"this_property": ["r²SCAN+rVV10 single point with electric field gradients, 2 runs (6 atoms): 10 s (1,344 k-points) and 16 s (2,916 k-points) on 16 vCPUs (AMD EPYC).", "r²SCAN+rVV10 single point (6 atoms, 576 k-points): 24 s on 4 vCPUs (AMD EPYC).", "Together these used 8.5 vCPU-minutes."]}}